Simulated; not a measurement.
{"formula": "SrY2AgAu2In3", "space_group": "Amm2", "property": "Mössbauer parameters", "of": {"nucleus": "197Au"}, "method": {"name": "r²SCAN", "program": "dft", "known_error": "Those of linear gold(I) were 11 to 38% too small, and those of square-planar gold(III) up to 1.9 mm/s off, most of all where the measured one is near zero."}, "notes": ["Spin–orbit coupling is left out, which can move the gradients at and beside Au and In. In our tests it moved some heavy elements' by next to nothing, and Bi's in Bi₂Se₃ by over half.", "The line was fitted to shifts from −1.47 to +2.45 mm/s, so one outside that range may be further off."], "structure": {"cell": {"a": 3.885, "b": 13.881, "c": 7.962}, "sites": [["Sr", "2a", 0, 0, 0], ["Y", "4d", 0, 0.2032, 0.3885], ["Ag", "2a", 0, 0, 0.5886], ["Au", "4e", 0.5, 0.1742, 0.0952], ["In", "2b", 0.5, 0, 0.3341], ["In", "4e", 0.5, 0.1318, 0.7215]], "relaxed_in": "r²SCAN", "starting_structure": "a calculated one from the Open Quantum Materials Database"}, "values": {"sites": {"Au": {"isomer_shift_mm_per_s": null, "quadrupole_splitting_mm_per_s": 2.77, "Vzz_1e21_V_per_m2": 26.1, "asymmetry": 0.07, "Vzz_axis": "along a"}}}, "ground_state": {"method": "r²SCAN", "program": "dft", "energy_above_hull_meV_per_atom": 34, "magnetic_order": "none"}, "notes_on_the_results": {"notes": ["The parameters are for atoms at rest. Velocities are for the γ ray of 77.3 keV. The splitting has the sign of eQVzz, for the ground level's tabulated quadrupole moment Q of +547 mb (Stone, IAEA, INDC(NDS)-0833, 2021).", "At Au the isomer shift comes out as +5.30 mm/s.", "By Löwdin's projections in the DFT code, Au's d orbitals hold 9.59 electrons, and dxy + dx²−y² − (dxz + dyz)/2 − dz² is −0.02, with z along the axis of Vzz. These counts move charge from anions to cations, so they compare only between sites with like neighbours, and to about 0.03 electron. A positive imbalance makes Vzz more positive, but uneven p orbitals, which aren't counted, often outweigh it.", "The isomer shift is against a source in Pt, from the density at the nucleus by a straight line that is fitted to the measured shifts of 12 sites. It misses those by nearly a fifth of their range, so the shift isn't given as a value."]}, "run_times": {"this_property": ["r²SCAN single point with electric field gradients (9 atoms, 1,920 k-points): 3.5 min on 4 vCPUs (Intel Xeon).", "r²SCAN single point with electric field gradients on a coarser k-mesh as a check (9 atoms, 864 k-points): 2.0 min on 4 vCPUs (Intel Xeon).", "r²SCAN single point (9 atoms, 420 k-points): 61 s on 4 vCPUs (AMD EPYC).", "Together these used 26 vCPU-minutes."]}}